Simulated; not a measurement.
{"formula": "Ba4Ir3TaO12", "space_group": "R-3m", "property": "band gap under pressure", "method": {"name": "r²SCAN, from cells of slightly less and more volume with the shape and atoms relaxed, at 0 K", "program": "dft", "known_error": "In our tests of r²SCAN on nine mostly stiff crystals without moments, the gap's dE/d ln V was on average 1.0 eV from the measured one and its dE/dP 7 meV per GPa, though a soft crystal's error per GPa can be many times that."}, "notes": ["The slopes leave out spin–orbit coupling, which can change them."], "caution": "The crystal's structure or ground state is in some doubt; see the notes after the results.", "values": {"gap_slope_with_pressure_meV_per_GPa": 12.6, "gap_slope_with_log_volume_eV": -1.83, "least_direct_gap_slope_with_log_volume_eV": -2.74, "hydrostatic_bulk_modulus_GPa": 146}, "structure": {"cell": {"a": 5.784, "c": 28.613}, "sites": [["Ba", "6c", 0, 0, 0.2145], ["Ba", "6c", 0, 0, 0.3706], ["Ir", "3a", 0, 0, 0], ["Ir", "6c", 0, 0, 0.0877], ["Ta", "3b", 0, 0, 0.5], ["O", "18h", 0.1598, 0.8402, 0.9563], ["O", "18h", 0.1632, 0.8368, 0.5394]], "relaxed_in": "r²SCAN", "starting_structure": "a guess, made by putting other elements into another crystal's structure, and relaxing or resizing it with learned potentials"}, "ground_state": {"method": "r²SCAN", "program": "dft", "energy_above_hull_meV_per_atom": 0, "band_gap_eV": 0.36, "band_gap_with_spin_orbit_eV": 0.44, "magnetic_order": "none"}, "notes_on_the_results": {"notes": ["With 1% less and more volume (steps of 0.01 in ln V), and the shape and atoms relaxed, the pressure changes by +1.49 and −1.42 GPa, which is a bulk modulus of 146 GPa. Each 1% of volume changes a by 0.38% and c by 0.24%.", "The r²SCAN gap changes by +19 meV when squeezed and by −18 meV when stretched, so dE/d ln V is −1.83 eV and dE/dP is 12.6 meV per GPa.", "The least direct gap changes by +28 meV when squeezed and by −27 meV when stretched, so its dE/d ln V is −2.74 eV and its dE/dP is 18.8 meV per GPa.", "The remaining notes are on the crystal's structure and ground state.", "In r²SCAN, a gap as narrow as this crystal's is often half the real one, or less."]}, "run_times": {"this_property": ["r²SCAN relaxation in a fixed cell, 5 runs (20 atoms, 196 k-points): from 11 s (2 steps) to 38 s (6 steps) on 16 vCPUs (AMD EPYC), summing to 97 s.", "r²SCAN single point with band energies, 3 runs (20 atoms, 108 k-points, bands at 21 k-points): 20 to 22 s each on 4 vCPUs (AMD EPYC), summing to 63 s.", "Together these used 30 vCPU-minutes."]}}